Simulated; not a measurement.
{"formula": "Cd2SeS", "space_group": "P3m1", "property": "Pockels effect", "method": {"name": "r²SCAN perturbation theory for χ⁽²⁾, the Raman tensors and the Born charges, and r²SCAN+rVV10 finite displacements for the vibrations at Γ, in a clamped cell at 0 K and at low optical frequency", "program": "The DFT code, with our own scripts for combining those by Veithen, Gonze and Ghosez's formula", "known_error": "In our tests on three crystals whose gaps in r²SCAN are under 1.5 eV, CdSe's r was 0.9 times the measured one, GaAs's 1.4 times, and CuCl's had the wrong sign."}, "notes": ["r is in Voigt's notation, with x along a and z along c. Symmetry gives the entries that aren't listed, and all change sign in the inverted crystal.", "Each largest value is over all polarisations of the light and directions of the field. The field's sense, which isn't given, is the one that makes r positive, and its parts' signs follow that.", "A field E changes the refractive index n by −n³rE/2.", "The remaining notes are on the crystal's structure and ground state.", "The gap in r²SCAN+rVV10 is typically 20 to 30% too narrow, by our tests."], "values": {"largest_r_pm_per_V": 3.53, "largest_n3r_pm_per_V": 50.9, "largest_n3r_over_the_permittivity_along_the_field_pm_per_V": 5.32, "of_the_largest_r": {"light_polarised": "along c", "field": "along c", "electrons_part_pm_per_V": 2.5, "ions_part_pm_per_V": 1.03, "clamped_permittivity_along_the_field": 9.58, "vibrations_that_give_most": [{"frequency_cm-1": 175, "part_pm_per_V": 0.76, "kinetic_energy": "68% on Se and 30% on Cd"}, {"frequency_cm-1": 266, "part_pm_per_V": 0.36, "kinetic_energy": "85% on S"}]}, "r_pm_per_V": {"r33": 3.53, "r13": -1.47, "r51": -1.4, "r22": 0.33}, "electrons_parts_pm_per_V": {"r33": 2.5, "r13": -0.89, "r51": -0.88, "r22": 0.41}, "ions_parts_pm_per_V": {"r33": 1.03, "r13": -0.58, "r51": -0.52, "r22": -0.08}, "refractive_indices_for_light_polarised": {"across c": 2.423, "along c": 2.434}}, "measured": ["Measured on Cd2SeS (alloy, P63mc): refractive index 2.35 (film, transmission)."], "structure": {"cell": {"a": 4.227, "c": 6.896}, "sites": [["Cd", "1a", 0, 0, 0], ["Cd", "1b", "1/3", "2/3", 0.4787], ["Se", "1a", 0, 0, 0.6162], ["S", "1b", "1/3", "2/3", 0.111]], "relaxed_in": "r²SCAN+rVV10", "starting_structure": "a calculated one from the Materials Project"}, "ground_state": {"method": "r²SCAN+rVV10", "program": "dft", "energy_above_hull_meV_per_atom": 7, "magnetic_order": "none"}, "notes_on_the_results": {"notes": ["The electrons' response keeps r²SCAN's own gap, which is about 1.3 eV on its k-mesh, though a mesh can miss the band edges. The cell is clamped, as above its acoustic resonances, so the part that a piezoelectric strain adds is left out.", "The product n³r is largest for about the same light and field as r.", "The ratio of n³r to the clamped permittivity along the field is largest for about the same light and field as r."]}, "run_times": {"this_property": ["r²SCAN DFPT Raman tensors and χ⁽²⁾ with their ground state (4 atoms, 144 k-points, 847-point k-mesh for the density and further k-points of its own for the field's response): 4.1 min on 16 vCPUs (AMD EPYC).", "r²SCAN+rVV10 finite-difference Γ-point phonons with their ground state (4 atoms, 243 k-points): 18 s on 16 vCPUs (AMD EPYC).", "r²SCAN DFPT permittivity and Born charges with their ground state (4 atoms, 243 k-points, 243-point k-mesh for the density and further k-points of its own for the field's response): 76 s on 4 vCPUs (AMD EPYC).", "Together these used 75 vCPU-minutes."]}}